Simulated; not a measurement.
{"formula": "Li6Ni2O7", "space_group": "P-1", "property": "refractive index and optical absorption", "method": {"name": "r²SCAN+U by independent particles, moved to HSE06's gap, without excitons, local fields, phonons or spin–orbit coupling", "program": "dft"}, "notes": ["The onsets share the error of HSE06's gap. In our tests on eight compounds of Cr, Fe, Co or Ni without moments, HSE06's gap was always wider than the measured one, by 0.5 to 2.3 eV, about as much as it lay above plain r²SCAN's.", "The remaining notes are on the crystal's structure and ground state.", "In a compound of low-spin Fe, Co or Ni without moments, the gap in r²SCAN+U can be too wide as well as too narrow."], "caution": "Some of these results are doubtful; see the notes after them.", "structure": {"cell": {"a": 4.831, "b": 4.911, "c": 5.625, "alpha": 87.87, "beta": 73.49, "gamma": 78.82}, "sites": [["Li", "2i", 0.2711, 0.58, 0.4413], ["Li", "2i", 0.2695, 0.1329, 0.1693], ["Li", "2i", 0.2804, 0.1345, 0.7026], ["Ni", "2i", 0.2465, 0.6292, 0.9352], ["O", "1a", 0, 0, 0], ["O", "2i", 0.0043, 0.5072, 0.7732], ["O", "2i", 0.4644, 0.7618, 0.6446], ["O", "2i", 0.4879, 0.7121, 0.1172]], "relaxed_in": "r²SCAN+U (U = 2.4 eV on Ni)", "starting_structure": "a calculated one from the Open Quantum Materials Database"}, "values": {"refractive_index_at_long_wavelengths": 2.6, "electronic_permittivity": 6.75, "refractive_index_at_589_nm": 3.51, "refractive_index_at_589_nm_by_polarisation": {"at 17° from c": 2.83, "at 44° from a": 3.06, "at 40° from b": 4.43}, "birefringence_at_long_wavelengths": 0.445, "birefringence_at_589_nm": 1.599, "abbe_number": null, "onset_of_direct_absorption_at_1_per_μm_eV": 2.09, "onset_above_band_gap_eV": 0.06, "onset_of_direct_absorption_at_10_per_μm_eV": 2.19, "direct_absorption_at_589_nm_per_μm": 1.6, "efficiency_of_an_ideal_solar_cell_0.5_μm_thick_by_direct_absorption_percent": 19.9}, "ground_state": {"method": "r²SCAN+U", "program": "dft", "energy_above_hull_meV_per_atom": 60, "magnetic_order": "none"}, "notes_on_the_results": {"notes": ["The shift to HSE06's gap, of 1.03 eV, is probably set by d or f levels. It would then be false for the other transitions, and this spectrum far from the real one.", "Every transition is moved up by 1.03 eV, which makes the least direct gap 2.09 eV, as in HSE06. The band gap in HSE06 is 2.03 eV, and without phonons nothing is absorbed between the two.", "The transition across r²SCAN+U's least direct gap, at Γ, is weak: its Kane energy 2|p|²/m is 0.42 eV, as a mean over polarisations. The first transition at that point whose mean Kane energy is 1 eV or more lies 2.21 eV higher. But absorption is strong just above that gap, so the transition across the least direct gap doesn't describe the edge.", "Some polarisation reaches 1 per μm at 2.09 eV, and at 2.27 eV all of them do, a spread of 0.18 eV. The first polarisation lies at 47° from b and the last at 19° from c, 89° apart.", "Up to 9 eV, the mean ε₂, smoothed by 0.1 eV, has peaks of 8.5 at 3.0 eV, 8.6 at 3.6 eV, 7.9 at 4.4 eV and 2.5 at 7.2 eV.", "Light of 589 nm lies above the direct gap, so the index there is the real part of a complex one, which we haven't tested and which can change fast with the wavelength. The mean index rises by 0.2502 from 656 to 486 nm, for an Abbe number of 10.1, which doesn't count, since the crystal absorbs at or near those wavelengths.", "Sunlight (AM1.5G) offers 13.9 mA/cm² above the band gap of 2.03 eV, of which a film 500 nm thick on a mirror, with no reflection at its front, absorbs 12.5 by direct transitions. With only the radiative loss of a perfect absorber with that gap, a film's efficiency would be 19.9%.", "If this gap lies between the filled and the empty d levels of Ni, HSE06 may overstate it, since in pyrite it sets such levels over 1 eV farther apart than GW does (Zhang and Jiang, 2021, Front. Chem. 9, 747972). The onsets would then be too high, and the index too low."], "on_the_method": {"known_error": "In our test on pyrite, in which so large a shift was set by d levels, this method put the edge of absorption over 1 eV too high."}}, "run_times": {"this_property": ["HSE06 single point with band energies (15 atoms, 144 k-points, bands at 6 k-points): 35 s on 16 vCPUs (Intel Xeon).", "r²SCAN+U single point with independent-particle optics (15 atoms, 320 k-points, 92 bands, k·p interpolation between the k-points): 31 s on 16 vCPUs (Intel Xeon).", "r²SCAN+U single point with independent-particle optics (15 atoms, 320 k-points, 1 k-point for the optics, 29 empty bands): 39 s on 16 vCPUs (Intel Xeon).", "Together these used 28 vCPU-minutes."]}}